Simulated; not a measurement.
{"formula": "Ca3Cu2Al3", "space_group": "Pnma", "property": "plasma frequency and Fermi velocity", "method": {"name": "r²SCAN", "program": "The DFT code and BoltzTraP2 26.3.1", "known_error": "In our tests on 28 metals, its plasma frequencies missed the measured ones by 13% in the median and were mostly too high, most of all in the magnets Fe and FeSn, at 1.7 and 2.6 times the measured."}, "notes": ["BoltzTraP2 interpolated the bands from 2496 irreducible k-points. The sums over the Fermi surface are at 300 K, without spin–orbit coupling. The plasma frequency is Drude's, unscreened. All electrons are taken to have one mean free path λ, which isn't calculated. Correlations that make electrons heavier are left out."], "values": {"plasma_frequency_eV": 2.63, "rms_fermi_velocity_1e5_m_per_s": 3.24, "resistivity_times_mean_free_path_1e-16_ohm_m2": 25.5, "lowest_plasma_frequency_eV": 2.46, "highest_plasma_frequency_eV": 2.73, "resistivity_times_mean_free_path_along_best_axis_1e-16_ohm_m2": 24.3, "resistivity_times_mean_free_path_along_worst_axis_1e-16_ohm_m2": 27.3}, "structure": {"cell": {"a": 7.984, "b": 15.278, "c": 5.792}, "sites": [["Ca", "4c", 0.1876, 0.25, 0.1113], ["Ca", "8d", 0.0375, 0.1094, 0.6144], ["Cu", "8d", 0.1144, 0.6034, 0.886], ["Al", "4c", 0.3395, 0.25, 0.5913], ["Al", "8d", 0.1737, 0.036, 0.1122]], "relaxed_in": "r²SCAN", "starting_structure": "a calculated one from the Alexandria database"}, "ground_state": {"method": "r²SCAN", "program": "dft", "energy_above_hull_meV_per_atom": 63, "magnetic_order": "none"}, "notes_on_the_results": {"notes": ["The plasma frequency is 2.73 eV along a, 2.70 along b and 2.46 along c, with a root mean square of 2.63. On their own k-mesh, these sums have 0.56 states per eV and atom at the Fermi level.", "The resistivity times λ is 24.3 × 10⁻¹⁶ Ω m² along a, 25.1 along b and 27.3 along c, with a harmonic mean of 25.5."]}, "run_times": {"this_property": ["r²SCAN single point with band energies, 16 runs (32 atoms, 64 k-points): from 45 s (bands at 30 k-points) to 3.3 min (bands at 499 k-points) on 16 vCPUs, summing to 36 min.", "BoltzTraP2, band interpolation and Boltzmann transport, 6 runs (32 atoms): from 3 s (16 bands, 30 irreducible k-points) to 36 s (16 bands, 2,496 irreducible k-points) on 4 vCPUs (AMD EPYC), summing to 58 s.", "Together these used 9.7 vCPU-hours."]}}